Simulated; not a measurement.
{"formula": "Tl5NpS5", "space_group": "P-1", "property": "band gap", "method": {"name": "HSE06, without phonons or spin–orbit coupling", "program": "dft", "known_error": "We have no test on such magnets, and in our tests on four magnetic dioxides of actinides HSE06 missed the measured gap by 0.3 eV on average."}, "notes": ["Whether the gap is direct is judged in the zone of the magnetic cell, which is twice as large as the crystal's primitive cell and folds its bands.", "Spin–orbit coupling, which is left out, splits a partly filled f shell, and may change this gap markedly.", "The remaining notes are on the crystal's structure and ground state.", "A partly filled 5f shell has several states in r²SCAN, and a calculation can end in one that is up to 0.1 eV per atom above the lowest, with another gap and another ranking of the magnetic orders. An order of the 5f electrons can distort a crystal far more here than it really does: in our tests it strained a cubic one by 3.5%.", "The ground state's moments on neptunium are the spins alone, without the orbital moments that spin–orbit coupling brings. The real moments on neptunium, and their order, may be quite different, or they may vanish.", "r²SCAN puts the filled 5f levels of neptunium too high and the empty ones too low, so the real gap may be much wider than r²SCAN's.", "r²SCAN+rVV10 can choose the wrong magnetic order, or give one to a crystal that really has none."], "values": {"band_gap_eV": 1.32, "gap_type": "indirect", "least_direct_gap_eV": 1.44, "band_gap_with_spin_orbit_eV": null}, "structure": {"cell": {"a": 5.851, "b": 7.222, "c": 8.737, "alpha": 66.59, "beta": 85.02, "gamma": 66.45}, "sites": [["Tl", "1a", 0, 0, 0], ["Tl", "2i", 0.3412, 0.2837, 0.7084], ["Tl", "2i", 0.3435, 0.397, 0.1894], ["Np", "1b", 0, 0, 0.5], ["S", "1f", 0.5, 0, 0.5], ["S", "2i", 0.0854, 0.7239, 0.7974], ["S", "2i", 0.1705, 0.6799, 0.3976]], "relaxed_in": "r²SCAN+rVV10", "starting_structure": "a calculated one from the Alexandria database"}, "ground_state": {"method": "r²SCAN+rVV10", "program": "dft", "energy_above_hull_meV_per_atom": 110, "band_gap_eV": 0.77, "band_gap_with_spin_orbit_eV": 0.77, "magnetic_order": "antiferromagnetic"}, "notes_on_the_results": {"notes": ["HSE06 with spin–orbit coupling isn't set up here for magnets. The change that the coupling makes in r²SCAN+rVV10 would leave a gap of 1.32 eV, but what it does to this partly filled shell there needn't hold in HSE06.", "The remaining notes are on the crystal's structure and ground state.", "The crystal's relaxation began in space group C2/m with 11 atoms in the primitive cell, and didn't keep that symmetry."]}, "run_times": {"this_property": ["HSE06 single point with band energies, 2 runs (22 atoms, 12 k-points, bands at 7 k-points, spin-polarised): 27 to 34 min each on 32 vCPUs (Intel Xeon).", "PBEsol+U single point, 2 runs (22 atoms, 6 k-points, spin-polarised): 62 s to 11 min each on 4 vCPUs (Intel Xeon).", "PBEsol+U search for the lowest filling of the orbitals (22 atoms, 6 k-points, spin-polarised, light settings): 15 min on 4 vCPUs (Intel Xeon).", "HSE06 single point with band energies, with its SCF unconverged (22 atoms, 12 k-points, bands at 7 k-points, spin-polarised): 4.2 min on 32 vCPUs (Intel Xeon).", "Together these used 37 vCPU-hours."]}}